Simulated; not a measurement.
{"formula": "LiEuSb", "space_group": "Pnma", "property": "band gap", "method": {"name": "HSE06, without phonons or spin–orbit coupling", "program": "our DFT code", "known_error": "In our tests on three rock-salt chalcogenides of divalent europium, HSE06's gap was 1 to 1.5 eV narrower than the measured one, and we have no test on its other compounds."}, "notes": ["The least direct gap is taken within one spin.", "With divalent europium this gap depends on the code: VASP's is usually about 0.3 eV narrower than our DFT code's.", "HSE06's band edges were sought on its k-mesh, at points where the ground state's bands lie at or near their edges, and where its own levels pointed to a narrower gap. So a place that symmetry doesn't fix is usually taken from those bands, and is only rough.", "HSE06 with spin–orbit coupling isn't set up here for magnets.", "Spin–orbit coupling, which is left out, may change this gap.", "Coordinates of k are in the reciprocal axes of the conventional cell.", "The remaining notes are on the crystal's structure and ground state.", "r²SCAN can make the volume of a compound of divalent Eu 5% too small."], "caution": "The crystal's structure or ground state is in some doubt; see the notes after the results.", "values": {"band_gap_eV": 0.25, "gap_type": "indirect", "valence_top_at": "near k = (0.02, 0.05, 0.02)", "conduction_bottom_at": "near k = (0, 0, 0.11)", "least_direct_gap_eV": 0.28, "least_direct_gap_at": "near k = (0, 0.03, 0)", "band_gap_with_spin_orbit_eV": null}, "structure": {"cell": {"a": 7.79, "b": 4.749, "c": 8.296}, "sites": [["Li", "4c", 0.164, 0.25, 0.0772], ["Eu", "4c", 0.0034, 0.25, 0.7118], ["Sb", "4c", 0.2737, 0.25, 0.4078]], "relaxed_in": "r²SCAN+rVV10", "starting_structure": "a calculated one from the Materials Project"}, "ground_state": {"method": "r²SCAN+rVV10", "program": "our DFT code", "energy_above_hull_meV_per_atom": 0, "band_gap_eV": 0.0, "band_gap_with_spin_orbit_eV": 0.0, "magnetic_order": "ferromagnetic"}, "notes_on_the_results": {"notes": ["At their nearest, the two edges' k-points lie 0.10 Å⁻¹ apart.", "Both edges belong to the majority spin.", "The remaining notes are on the crystal's structure and ground state.", "r²SCAN puts europium's filled 4f states too high, which often closes a gap, and then makes its magnetic order unreliable. In that functional the crystal's electrons nearly fill whole bands, so the real one may well be a semiconductor.", "Spin–orbit coupling takes the ground state's density of states at the Fermi level from 0.15 to 0.70 per eV per atom. So large a change may come from a sharp peak, and is then unreliable.", "r²SCAN+rVV10 can choose the wrong magnetic order in a metal."]}, "run_times": {"this_property": ["Our DFT code, HSE06 single point with band energies, 4 runs (12 atoms, 54 k-points, spin-polarised): from 81 s (bands at 4 k-points) to 2.2 min (bands at 12 k-points) on 16 vCPUs (AMD EPYC), summing to 7.1 min.", "Our DFT code, PBEsol+U single point, 2 runs (12 atoms, 12 k-points, spin-polarised): 10 s each on 4 vCPUs (AMD EPYC).", "Our DFT code, PBEsol+U search for the lowest filling of the orbitals (12 atoms, 12 k-points, spin-polarised, light settings): 27 s on 4 vCPUs (AMD EPYC).", "Our DFT code, HSE06 single point with band energies (12 atoms, 54 k-points, bands at 12 k-points, spin-polarised): 6.3 min on 32 vCPUs (AMD EPYC).", "Together these used 5.3 vCPU-hours."]}}